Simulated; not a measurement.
{"reaction": "[Co(C₂H₄NO₂)(H₂O)₄]²⁺ ⇌ [Co(C₂H₄NO₂)(OH)(H₂O)₃]⁺ + H⁺", "what": "Loss of a proton from Co(III) with 1 × glycinate, at a net charge of +2", "ligand": {"name": "glycinate", "as_a_neutral_molecule": "C₂H₅NO₂", "SMILES_without_its_movable_protons,_and_with_its_donors_numbered": "[NH2:1]CC([O-:2])=[O:3]"}, "about": "An equilibrium in water at 25 °C and infinite dilution, of the sort that decides what wet etches, cleans and polishes dissolve and keep in solution. A complex here has one central atom, and is given in its lowest form found, with whatever number of bound waters that has. Ions and ligands are crossed to fill series, so many of these species would really precipitate, polymerise or react further, or form too slowly to be seen, and none of that is considered.", "series": ["Loss of a proton from M(III) with 1 × glycinate, at a net charge of +2", "Loss of a proton from Co(III) with 1 × L, at a net charge of +2", "Loss of a proton from Co(III) with n × glycinate, at a net charge of +3 − n", "Loss of a proton from Co(III) with 1 × glycinate, at a net charge of q"], "method": {"solvent": "There are two models of the water, both inside a continuum. The fuller one gives each solute 12 explicit outer waters, beyond any that are bound to its centre. The other has no outer waters. The continuum has no hydrogen bonds, and hydrates small or highly charged ions too weakly, so without outer waters a reaction that neutralises charge is often too favourable by many powers of ten.", "structures": "The learned potential OrbMol-v2, with a cheap continuum and corrections from DFT, searched the number of bound waters, the donors, the protons' places, the shape and the conformation. The lowest forms were then relaxed in B3LYP-D4 by PySCF, in C-PCM water with SMD's radii, with def2-SVP on H to F, def2-TZVP on heavier atoms (less the main groups' f functions), and diffuse functions on N, chalcogens and halogens. They were ranked by their free energy in ωB97M-V, the main method, less 8 kJ/mol for each bound water, which is our estimate of its gain from outer waters. The lowest was given outer waters, as were any close second and any likely form with one or two more bound waters, which may last only among outer ones. The lowest of those was then taken, by that method and the potential's vibrations, or by DFT's own where those were in doubt. It's used in every method. The model with no outer waters uses the form from which that cluster was begun, which needn't be its own lowest. Except under its clusters, a species is described below as it is with no outer waters.", "outer_waters": "The learned potential searched about 250 arrangements of the outer waters on that form, and B3LYP-D4 relaxed the whole of the likeliest cluster in which the solute keeps its protons and ligands. Its vibrations are from one-sided differences of DFT's forces, less the potential's estimate of their anharmonic error. A solute X has the chemical potential of X(H₂O)₁₂, less that of (H₂O)₁₂ at a twelfth of the liquid's concentration. One minimum so stands for the liquid's many arrangements. Bound waters may come off as it relaxes, which leaves more than 12 outer ones, and those further ones are subtracted at water's own chemical potential. The solute's conformation isn't searched again among the waters, so it may keep an inner hydrogen bond that they would really open. A free ligand, or an ion with only water's ligands, usually has the mean of two or three independent searches. Any CCSD(T) value with outer waters is ωB97M-V's, plus what CCSD(T) changes in the reaction without them, in which each proton is for this counted as H₃O⁺ less H₂O. There is none if a species has another form among the waters.", "free_energies": "All methods share the terms for nuclear motion: a rigid rotor with B3LYP-D4's unscaled harmonic vibrations, from differences of its forces, with Grimme's free-rotor entropy for modes under about 100 cm⁻¹. Small imaginary wavenumbers, which waters' nearly free turns often give, count as real. The terms include the spin's multiplicity and the symmetry number, which for a complex and its clusters is that of its donors on the nearest ideal polyhedron, halved if it's chiral and its ligand isn't. A linear complex has the whole molecule's, if that is larger. Other forms, conformers and orbital degeneracy aren't counted. Solutes are at 1 mol/L, and water is the pure liquid.", "stand_ins": "So it searched again, with a closed-shell element standing in for the centre, for the forms of [Co(C₂H₄NO₂)(H₂O)₄]²⁺, and for the forms of [Co(C₂H₄NO₂)(OH)(H₂O)₃]⁺. DFT relaxed both results with the real element, and the second was taken if it was clearly lower or a new form.", "energies": "Final energies are single points by PySCF, in the def2-TZVPD basis with density fitting, in SMD's continuum of water at 25 °C, with SMD18's radii for Br and I and at least 2 Å for each metal. Elements past Kr have def2's scalar-relativistic core potentials, and there is no other relativity, no spin–orbit coupling and no counterpoise correction. The second continuum is C-PCM, with 1.2 times the van der Waals radii (1.32 Å for H, and at least 2.4 Å for metals) and no surface tensions. The values in a vacuum are on the same structures. There most ions with two or more negative charges don't bind their last electrons, which only the basis holds in. CCSD(T) is a composite estimate of its basis limit in a vacuum, with ωB97M-V's solvation energy added: Hartree–Fock in quadruple zeta, MP2's correlation extrapolated from triple and quadruple zeta (both by PySCF), and Psi4's DLPNO-CCSD(T) less its local MP2 in triple zeta, with its normal cut-offs, but for a tight one on pairs and looser ones on triples. The bases are jun-cc-pV(n+d)Z for H, B to F and Al to Cl, cc-pwCVnZ for the d block, and aug-cc-pwCVnZ less its highest diffuse shell for the heavier p block, with core potentials from Cu on. The d block's outer cores and the heavier p block's d shells are correlated, and other cores are frozen. On 14 small reactions of ours, the local approximation was 0.014 eV (0.6% of their mean size) from canonical CCSD(T) on average, and at most 0.04 eV (3%), and bound every complex a little too weakly.", "water": "With outer waters, a water molecule's chemical potential is the step from (H₂O)₁₂ to (H₂O)₁₃, by the means of about 16 searches of each. Without them, it's that of one molecule in the continuum, at 55.34 mol/L.", "protons": "With outer waters, the proton's chemical potential is calculated, as the step from (H₂O)₁₂ to H⁺(H₂O)₁₂. Without them it isn't calculated: its hydration free energy is −1112.5 kJ/mol, which Tissandier and colleagues derived from measurements (as given by Kelly, Cramer and Truhlar, J. Phys. Chem. B 111, 408).", "properties": "Charges, spins and Wiberg's bond orders are of ωB97M-V's orbitals in SMD, in intrinsic atomic orbitals that are built on the free atoms' Hartree–Fock orbitals. The frontier levels are that calculation's too, where the lowest empty one is often a diffuse state, and the dipole is about the centre of mass.", "tests": "Of 464 species that were searched again with twice the starts, 13 came out over 14 kJ/mol lower with outer waters, which is 2.5 powers of ten in a constant, and 13 as much higher. The largest fall was 25 kJ/mol. Of 925 searches of outer waters on ions that had several, 1 ended over 25 kJ/mol above their middle one, or the lower of two. Such a stray is left out, but wouldn't be noticed in a complex with a ligand, which nearly always has only one. In 189 reactions with no outer waters, ωB97M-V/def2-QZVPPD was 2.9 kJ/mol from the main method on average (4.2% of their free energies' mean size). In 189 reactions with no outer waters, ωB97M-V by Psi4 was 0.9 kJ/mol from the main method on average (1.3% of their free energies' mean size).", "runs": "The runs below include those on rival forms, whose warnings needn't apply to the forms that are used."}, "doubts": ["Some of these results are doubtful; see the notes after them."], "results": [{"model": "with 12 outer waters", "equation": "[Co(C₂H₄NO₂)(H₂O)₄]²⁺ ⇌ [Co(C₂H₄NO₂)(OH)(H₂O)₃]⁺ + H⁺", "known_error": "Against 183 pKa values of complexes and oxoacids that were measured, or follow from measured constants, ωB97M-V's values with 12 outer waters were 1.6 powers of ten off on average (26% of their mean size), with a mean error of −0.3. The other methods' average misses were: PBE0-D3(BJ) 2.2, r²SCAN-D4 2.6, CCSD(T) 2.1 (on 81). Between like-charged cases that differ only in the ion or the ligand, the 1548 changes were off by 55% of their measured mean size, and 90% of the 1221 of a power of ten or more had the right sign. Within one oxidation state, the 563 changes were off by 80% of their measured mean size, and 85% of the 362 of a power of ten or more had the right sign. The check of ωB97M-V, whose marks were 2 powers of ten, 50% and 85%, was missed. For the 27 with this case's charges, the mean error was −0.4, with a standard deviation of 1.6. Too few have this ion or this ligand to give an error for those.", "scatter": "Independent searches of one solute's outer waters scatter by about 6 kJ/mol, which here is a standard deviation of about 1.4 in the value.", "pKa": {"ωB97M-V": 7.4, "PBE0-D3(BJ)": 6.0, "r²SCAN-D4": 6.1, "CCSD(T)": 7.4}, "agreement": "The 4 methods agree in sign, and span 1.4, or 19% of ωB97M-V's value. They share the structures and the model of the water, whose errors aren't in that spread."}, {"model": "with no outer waters", "equation": "[Co(C₂H₄NO₂)(H₂O)₄]²⁺ ⇌ [Co(C₂H₄NO₂)(OH)(H₂O)₃]⁺ + H⁺", "known_error": "Against 184 pKa values of complexes and oxoacids that were measured, or follow from measured constants, ωB97M-V's values with no outer waters were 3.7 powers of ten off on average (61% of their mean size), with a mean error of −1.6. The other methods' average misses were: PBE0-D3(BJ) 3.7, r²SCAN-D4 3.6, LC-ωPBE-D3(BJ) 3.8, CCSD(T) 4.3 (on 98). Between like-charged cases that differ only in the ion or the ligand, the 1583 changes were off by 91% of their measured mean size, and 87% of the 1256 of a power of ten or more had the right sign. Within one oxidation state, the 564 changes were off by 118% of their measured mean size, and 85% of the 363 of a power of ten or more had the right sign. The check of ωB97M-V, whose marks were 2 powers of ten, 50% and 85%, was missed. For the 27 with this case's charges, the mean error was −3.1, with a standard deviation of 2.6. Too few have this ion or this ligand to give an error for those.", "pKa": {"ωB97M-V": -1.4, "PBE0-D3(BJ)": 1.1, "r²SCAN-D4": -0.4, "LC-ωPBE-D3(BJ)": 1.2, "CCSD(T)": 0.2}, "agreement": "The 5 methods differ in sign, and span 2.6, or 186% of ωB97M-V's value. They share the structures and the model of the water, whose errors aren't in that spread.", "in_another_continuum": {"ωB97M-V in C-PCM": -5.8}}], "free_energy's_parts_kJ_per_mol": {"ωB97M-V energy in a vacuum": 551.6, "ωB97M-V SMD solvation": 607.0, "the protons' cited hydration": -1112.5, "B3LYP-D4 nuclear motion, with spin and symmetry": -54.1, "total with no outer waters": -8.1, "ωB97M-V change to the model with outer waters": 50.4, "total with 12 outer waters": 42.3}, "species": [{"species": "[Co(C₂H₄NO₂)(H₂O)₄]²⁺", "spin": "singlet", "spins_tried": ["singlet", "quintet"], "coordination_number": 6, "shape": "octahedral", "opposite_each_other": ["H₂O and H₂O", "H₂O and amine N of C₂H₄NO₂", "H₂O and carboxyl O of C₂H₄NO₂"], "bonds_to_the_centre": [{"donor": "carboxyl O of C₂H₄NO₂", "B3LYP-D4_lengths_Å": [1.858], "ωB97M-V_bond_orders": [0.48]}, {"donor": "amine N of C₂H₄NO₂", "B3LYP-D4_lengths_Å": [1.916], "ωB97M-V_bond_orders": [0.51]}, {"donor": "H₂O", "B3LYP-D4_lengths_Å": [1.925, 1.927, 1.955, 1.965], "ωB97M-V_bond_orders": [0.34, 0.34, 0.28, 0.27]}], "ωB97M-V_charges_e": {"Co": 1.45, "C₂H₄NO₂": -0.27, "H₂O, on average": 0.21}, "most_positive_proton": {"on": "O", "ωB97M-V_charge_e": 0.455, "B3LYP-D4_bond_length_Å": 0.975}, "ωB97M-V_levels_eV": {"highest filled": -10.754, "lowest empty": -0.833}, "ωB97M-V_dipole_D": 16.89, "ωB97M-V_SMD_solvation_energy_kJ_per_mol": -1035.8, "CCSD_T1_diagnostic": 0.0294, "B3LYP-D4_zero_point_energy_kJ_per_mol": 464.1, "symmetry_number": 1, "searched": {"relaxations by the learned potential": 528, "constitutions ranked by DFT": 61, "forms that DFT began to relax": 26}, "other_forms": [{"form": "[Co(C₂H₄NO₂)(H₂O)₄]²⁺", "spin": "singlet", "shape": "octahedral", "donors": {"amine N of C₂H₄NO₂": 1, "carboxyl O of C₂H₄NO₂": 1, "H₂O": 4}, "free_energy_above_it_with_no_outer_waters_kJ_per_mol": {"ωB97M-V": -0.6, "PBE0-D3(BJ)": -0.6, "r²SCAN-D4": -0.8, "LC-ωPBE-D3(BJ)": -0.6}}, {"form": "[Co(C₂H₄NO₂)(H₂O)₅]²⁺", "spin": "quintet", "shape": "octahedral", "donors": {"carboxyl O of C₂H₄NO₂": 1, "H₂O": 5}, "free_energy_above_it_with_no_outer_waters_kJ_per_mol": {"ωB97M-V": 46.3, "PBE0-D3(BJ)": 18.5, "r²SCAN-D4": 80.8, "LC-ωPBE-D3(BJ)": 64.0}}], "B3LYP-D4_harmonic_wavenumbers_cm⁻¹": "70 84 89 127 140 155 178 211 213 231 237 245 252 285 346 390 431 452 470 495 514 550 604 611 615 624 650 738 774 798 811 820 845 929 963 1056 1169 1179 1309 1324 1362 1416 1573 1588 1591 1603 1616 1710 3095 3161 3461 3532 3692 3698 3705 3709 3766 3768 3774 3777", "B3LYP-D4_atoms_Å": "Co 0.000 0.000 0.000; N 0.837 -0.283 1.700; C 2.153 0.396 1.727; C 2.582 0.745 0.312; O 1.643 0.632 -0.593; O 3.711 1.132 0.042; H 0.942 -1.294 1.834; H 0.223 0.065 2.443; H 2.069 1.336 2.291; H 2.912 -0.234 2.210; O -1.729 -0.643 0.647; O -0.842 0.319 -1.747; O -0.493 1.770 0.580; O 0.515 -1.780 -0.524; H -2.382 -0.696 -0.075; H 1.243 -1.773 -1.173; H -1.445 1.957 0.485; H -0.758 1.242 -2.049; H -0.475 -0.227 -2.465; H -0.206 -2.303 -0.921; H -0.024 2.472 0.093; H -1.721 -1.525 1.062", "its_clusters_with_outer_waters": [{"hydrogen_bonds_given_to_the_outer_waters": 9, "hydrogen_bonds_taken_from_them": 2, "ωB97M-V_charge_on_them_e": 0.66, "B3LYP-D4_bonds_to_the_centre_Å": {"carboxyl O of C₂H₄NO₂": [1.878], "amine N of C₂H₄NO₂": [1.925], "H₂O": [1.906, 1.921, 1.945, 1.969]}, "ωB97M-V_chemical_potential_less_that_with_no_outer_waters_kJ_per_mol": -77.2}], "the_first_cluster's_B3LYP-D4_atoms_Å": "Co 0.000 0.000 0.000; N 0.625 -0.553 1.735; C 1.927 0.087 2.014; C 2.549 0.559 0.712; O 1.741 0.638 -0.293; O 3.744 0.867 0.630; H 0.720 -1.582 1.736; H -0.068 -0.299 2.443; H 1.781 0.973 2.648; H 2.607 -0.602 2.533; O -1.777 -0.689 0.389; O -0.529 0.606 -1.797; O -0.550 1.668 0.777; O 0.527 -1.689 -0.708; H -2.365 -0.639 -0.407; H 1.370 -1.672 -1.238; H -1.454 1.930 0.438; H -0.221 1.539 -1.969; H -0.070 0.082 -2.511; H -0.179 -2.144 -1.255; H 0.067 2.434 0.570; H -1.756 -1.659 0.638; O -2.989 2.292 -0.104; H -3.278 1.556 -0.668; H -2.997 3.067 -0.689; O 2.603 1.598 -3.701; H 3.306 1.221 -3.113; H 3.065 1.987 -4.458; O -1.457 -2.982 -1.894; H -2.107 -2.271 -2.074; H -1.708 -3.318 -1.008; O 4.345 0.353 -2.006; H 4.238 0.637 -1.065; H 5.298 0.322 -2.174; O 0.866 -0.512 -3.814; H 0.424 -0.661 -4.663; H 1.473 0.258 -3.951; O 2.855 -3.936 -0.298; H 2.813 -3.296 -1.040; H 2.790 -4.809 -0.715; O -3.014 -0.606 -2.014; H -2.352 0.054 -2.300; H -3.877 -0.296 -2.325; O -1.622 -3.295 0.908; H -2.213 -3.708 1.555; H -0.698 -3.462 1.227; O 0.989 -3.483 1.679; H 1.645 -3.677 0.963; H 1.260 -4.016 2.441; O 1.058 3.668 0.152; H 0.690 4.542 0.352; H 0.967 3.558 -0.826; O 2.709 -1.884 -2.248; H 2.146 -1.606 -3.002; H 3.355 -1.146 -2.138; O 0.608 2.952 -2.435; H 0.166 3.553 -3.053; H 1.374 2.561 -2.929"}, {"species": "[Co(C₂H₄NO₂)(OH)(H₂O)₃]⁺", "spin": "singlet", "spins_tried": ["singlet", "quintet"], "coordination_number": 6, "shape": "octahedral", "opposite_each_other": ["H₂O and OH", "H₂O and amine N of C₂H₄NO₂", "H₂O and carboxyl O of C₂H₄NO₂"], "bonds_to_the_centre": [{"donor": "carboxyl O of C₂H₄NO₂", "B3LYP-D4_lengths_Å": [1.876], "ωB97M-V_bond_orders": [0.43]}, {"donor": "amine N of C₂H₄NO₂", "B3LYP-D4_lengths_Å": [1.916], "ωB97M-V_bond_orders": [0.49]}, {"donor": "OH", "B3LYP-D4_lengths_Å": [1.844], "ωB97M-V_bond_orders": [0.58]}, {"donor": "H₂O", "B3LYP-D4_lengths_Å": [1.965, 1.982, 1.995], "ωB97M-V_bond_orders": [0.27, 0.26, 0.23]}], "ωB97M-V_charges_e": {"Co": 1.42, "C₂H₄NO₂": -0.36, "H₂O, on average": 0.17, "OH": -0.56}, "most_positive_proton": {"on": "O", "ωB97M-V_charge_e": 0.445, "B3LYP-D4_bond_length_Å": 0.973}, "ωB97M-V_levels_eV": {"highest filled": -10.333, "lowest empty": 0.052}, "ωB97M-V_dipole_D": 17.66, "ωB97M-V_SMD_solvation_energy_kJ_per_mol": -428.8, "CCSD_T1_diagnostic": 0.0301, "B3LYP-D4_zero_point_energy_kJ_per_mol": 429.1, "symmetry_number": 0.5, "searched": {"relaxations by the learned potential": 528, "constitutions ranked by DFT": 64, "forms that DFT began to relax": 27}, "other_forms": [{"form": "[Co(C₂H₄NO₂)(OH)(H₂O)₃]⁺", "spin": "quintet", "shape": "octahedral", "donors": {"amine N of C₂H₄NO₂": 1, "carboxyl O of C₂H₄NO₂": 1, "OH": 1, "H₂O": 3}, "free_energy_above_it_with_no_outer_waters_kJ_per_mol": {"ωB97M-V": 37.8, "PBE0-D3(BJ)": 0.9, "r²SCAN-D4": 31.8, "LC-ωPBE-D3(BJ)": 37.3}}], "B3LYP-D4_harmonic_wavenumbers_cm⁻¹": "73 88 88 156 156 184 193 204 218 230 241 254 257 289 347 374 397 432 446 508 544 574 582 589 604 656 710 732 759 780 832 929 949 956 1061 1149 1168 1309 1335 1372 1421 1575 1579 1598 1602 1684 3091 3154 3470 3542 3709 3712 3728 3781 3785 3789 3801", "B3LYP-D4_atoms_Å": "Co 0.000 0.000 0.000; N 1.689 0.357 0.830; C 1.904 -0.581 1.953; C 0.956 -1.763 1.825; O 0.004 -1.617 0.951; O 1.073 -2.767 2.526; H 1.726 1.331 1.144; H 2.404 0.238 0.107; H 1.676 -0.075 2.903; H 2.944 -0.930 1.991; O -0.917 0.886 1.534; O 0.056 1.720 -0.949; O 0.826 -0.752 -1.468; O -1.755 -0.477 -0.788; H -1.325 1.743 1.324; H -1.629 0.338 1.908; H -0.820 2.091 -1.153; H 0.493 1.592 -1.810; H 1.125 -1.640 -1.222; H -1.594 -0.794 -1.695; H -2.383 0.263 -0.870", "its_clusters_with_outer_waters": [{"hydrogen_bonds_given_to_the_outer_waters": 8, "hydrogen_bonds_taken_from_them": 4, "ωB97M-V_charge_on_them_e": 0.27, "B3LYP-D4_bonds_to_the_centre_Å": {"carboxyl O of C₂H₄NO₂": [1.885], "amine N of C₂H₄NO₂": [1.923], "OH": [1.883], "H₂O": [1.959, 1.964, 1.977]}, "ωB97M-V_chemical_potential_less_that_with_no_outer_waters_kJ_per_mol": -33.9}], "the_first_cluster's_B3LYP-D4_atoms_Å": "Co 0.000 0.000 0.000; N 1.778 0.122 0.724; C 2.130 -1.153 1.383; C 1.141 -2.240 1.000; O 0.095 -1.849 0.352; O 1.322 -3.416 1.339; H 1.782 0.890 1.399; H 2.461 0.363 -0.009; H 2.082 -1.038 2.475; H 3.148 -1.469 1.118; O -0.668 0.301 1.817; O -0.046 1.945 -0.263; O 0.722 -0.280 -1.717; O -1.851 -0.228 -0.656; H -1.303 1.054 1.926; H -1.141 -0.495 2.202; H -0.970 2.266 -0.411; H 0.487 2.203 -1.060; H 0.050 -0.715 -2.272; H -1.859 -0.600 -1.585; H -2.338 0.636 -0.666; O -2.027 -1.719 2.885; H -1.410 -2.409 3.245; H -2.462 -2.116 2.095; O -0.213 -3.544 3.785; H 0.310 -3.675 2.970; H 0.375 -3.008 4.366; O 3.055 -1.629 -1.931; H 2.154 -1.220 -1.849; H 3.637 -0.884 -1.699; O -1.588 -1.510 -2.948; H -1.833 -2.417 -2.625; H -2.143 -1.332 -3.722; O -3.713 0.201 3.892; H -3.150 -0.561 3.613; H -4.623 -0.067 3.693; O -2.627 2.124 2.336; H -2.405 2.890 2.886; H -3.120 1.491 2.926; O -2.723 2.274 -0.344; H -3.359 2.853 -0.790; H -2.882 2.339 0.630; O -2.180 -3.852 -1.715; H -2.870 -4.410 -2.104; H -2.590 -3.457 -0.909; O 3.919 1.047 -1.204; H 3.245 1.564 -1.702; H 4.526 1.700 -0.826; O 1.623 2.044 -2.373; H 1.427 2.372 -3.263; H 1.271 1.097 -2.318; O -3.151 -2.413 0.466; H -4.115 -2.312 0.449; H -2.792 -1.572 0.099; O 1.427 -1.910 5.327; H 0.943 -1.459 6.037; H 2.142 -2.380 5.783"}], "notes_on_the_results": {"doubts": ["[Co(C₂H₄NO₂)(OH)(H₂O)₃]⁺: CCSD's T1 diagnostic is large, at 0.030, so CCSD(T) is less sure than usual."]}, "run_times": ["a search by a learned potential (OrbMol-v2, with a cheap continuum), with single points and forces by B3LYP-D4 in C-PCM water in PySCF, 4 runs (24 to 25 atoms): 627 to 2,689 s each on 8 vCPUs (AMD EPYC).", "relaxation of the likeliest forms by B3LYP-D4 in C-PCM water, in PySCF, 5 runs (21 to 25 atoms): 232 to 1,232 s each on 8 vCPUs (AMD EPYC, Intel Xeon).", "a search by a learned potential (OrbMol-v2, with a cheap continuum and a closed-shell stand-in for the centre), with single points and forces by B3LYP-D4 in C-PCM water in PySCF, 2 runs (24 to 25 atoms): 1,161 to 2,175 s each on 8 vCPUs (AMD EPYC).", "relaxation of the likeliest forms by B3LYP-D4 in C-PCM water, in PySCF, 2 runs (24 to 25 atoms): 2,139 to 2,467 s each on 16 vCPUs (AMD EPYC, Intel Xeon).", "a search by a learned potential (OrbMol-v2, with a cheap continuum), with single points by B3LYP-D4 in C-PCM water in PySCF (3 atoms): 18 s on 8 vCPUs (AMD EPYC).", "relaxation of the likeliest forms by B3LYP-D4 in C-PCM water, in PySCF (3 atoms): 17 s on 4 vCPUs (AMD EPYC).", "vibrations by B3LYP-D4 in C-PCM water, in PySCF (3 atoms): 5 s on 4 vCPUs (AMD EPYC).", "def2-TZVPD single points in PySCF, in four functionals in SMD water, and in ωB97M-V also in C-PCM and a vacuum, 15 runs (3 to 25 atoms): 11 to 1,745 s each on 4 vCPUs (AMD EPYC, Intel Xeon).", "vibrations by B3LYP-D4 in C-PCM water, in PySCF, 5 runs (21 to 25 atoms): 409 to 1,142 s each on 16 vCPUs (AMD EPYC, Intel Xeon).", "a search of outer waters by a learned potential (OrbMol-v2, with a cheap continuum), 3 runs (57 to 58 atoms): 1,271 to 1,648 s each on 32 vCPUs (AMD EPYC).", "relaxation with outer waters by B3LYP-D4 in C-PCM water, in PySCF, 3 runs (57 to 58 atoms): 1,520 to 1,536 s each on 16 vCPUs (AMD EPYC, Intel Xeon).", "def2-TZVPD single points in PySCF, in three functionals in SMD water, 3 runs (57 to 58 atoms): 762 to 1,001 s each on 32 vCPUs (AMD EPYC).", "vibrations with outer waters by B3LYP-D4 in C-PCM water, in PySCF, 6 runs (57 to 58 atoms): 2,062 to 2,839 s each on 32 vCPUs (AMD EPYC, Intel Xeon)."]}